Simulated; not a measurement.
{"stack_from_the_bottom_up": "N-terminated rock-salt TaN(111) | Mo(110)", "subject": "The electrical resistance and the adhesion of a clean, sharp join of two conductors, as at the floor of a via in a chip's wiring.", "series": ["Sharp joins of Mo and rock-salt TaN (what changes is their faces or their orientation, and with those the strains of the match)", "Sharp joins with N-terminated rock-salt TaN(111) (what changes is the other conductor, and with it the match of the lattices)", "Sharp joins with Mo(110) (what changes is the other conductor, and with it the match of the lattices)"], "method": {"structure": "Plane-wave PAW r²SCAN in our DFT code, at 0 K, with a smooth cutoff centred on 510 eV and no spin–orbit coupling. The slab has 70 atoms and 42 Å², with vacuum beyond it and a dipole correction. Its crystals share one plane lattice, at which each bulk was relaxed along the normal. Each lead's outer planes keep that bulk's spacing, and the upper ones move as one block. The rest was relaxed with 20 k-points in the plane and 0.2 eV of Gaussian smearing, without spin.", "search": "The search had two stages. In the first, the learned potentials PET-MAD-XS and PET-MAD tried 360 relaxations and short anneals. Those varied each crystal's translation and twin, and the number of each lead's atoms at its face (by whole formula units), which come from or go to its bulk. They kept only unmixed forms whose crystals stayed near their sites beneath their outermost atoms, of which r²SCAN relaxed 3. But this face of TaN can rebuild, so in the second stage it relaxed 7 starts that were made by a fixed rule. Under a perfect face of the conductor, one Ta atom of the outer plane, or about a third, two thirds or all of them, were lifted 1.9 Å, through the N plane. In another start that N plane was slipped sideways. One more Ta was lifted in the first stage's lowest form, and in the second's for as long as that gained. A slip that ended low was tried with the first stage's other counts of atoms too. On the relaxations' k-points the second stage's lowest ended 0.01 J/m² (0.5% of the work that is given) under the first's, and the lowest on finer k-points is given. Each of those starts had one translation and twin, so a lower form may well exist, and no barrier to rebuilding was calculated. The quoted tests of the search, the relaxed depth and the occupations don't cover a rebuilt form such as this one. The faces' cuts, their orientation and the repeat were chosen, and no deeper mixing or reaction was tried.", "resistance": "Landauer transmission at zero bias between two semi-infinite perfect crystals, from plane-wave PAW DFT in our DFT code, in r²SCAN, PBEsol, LAK (the meta-GGA of Lebeda, Aschebrock and Kümmel) and PBEsol+SOC (with spin–orbit coupling), all on one structure. The junction's potential comes from a slab of 145 atoms, with about 15 Å or more of each crystal, k-points that span 38 Å or more, a Gaussian smearing of 0.1 eV and no search for lower electronic states. Each crystal's potential comes from a bulk run of its own. The plane waves fade out smoothly around 510 eV in r²SCAN, 480 eV in PBEsol, 570 eV in LAK and 480 eV in PBEsol+SOC. The conductance per area, G, is averaged over the electrons' energies at 300 K, with the atoms at rest, and is summed over 110 inequivalent k-points in r²SCAN, on a fixed mesh of 18×12. With G₁ and G₂ the perfect crystals' ballistic conductances, the specific resistance is 1/G − (1/G₁ + 1/G₂)/2, a formula that takes the arriving electrons' directions to be randomised. 1 fΩ m² is 10⁻¹⁵ Ω m².", "adhesion": "The work of adhesion parts two materials. A bare lead is left with a perfect, pure face, for which any atoms come from or go to its bulk. The lower TaN was also relaxed bare from its form in the stack, which ended 0.29 J/m² (11.5% of the work) over that face. Each half keeps the stack's plane lattice, and was shaken and relaxed by r²SCAN, with no search for reconstructions. The energies are single points with 40 k-points and 0.15 eV of smearing, extrapolated to none, each with a search for lower electronic states, which tries other magnetic orders in r²SCAN only. PBEsol and RPBE use r²SCAN's structures, scaled evenly to their own mean volume of the two leads."}, "checks_and_errors": {"resistance": "This method missed its lab check. On sharp joins of 27 pairs of elemental metals, the main method differed from the resistances measured in cold, mostly sputtered multilayers by a factor of 1.8 on average, with 16 too high, and several off by over threefold. A magnet counted by a quarter of the sum of its two spins' resistances. Without the 4 pairs that mix most in those samples the mean factor was 1.6. Where two pairs' measurements differ by over 75%, it ordered them rightly 83% of the time. Through a layer of h-BN it was many orders of magnitude under the one measurement, whose transferred sheet may not have been in clean contact. We found no usable measurement for a conducting liner, a residue or a compound's join. As a second code, SIESTA with TBtrans repeated 88 of our smaller junctions in PBEsol, on the same structures and by the same formula. Of those, 53 had a liner or residue, and 81 were drawn at random. It gave no result on 2 more. It hadn't finished 2 more. Our DFT code's whole resistance differed from SIESTA's by a median 1.9%, and by at most 17%.", "adhesion": "Works of adhesion missed our lab check, on 12 similar pairs, nearly all with Cu. Clean cells at 0 K differed from the measurements, most of which were made hot, by 99% of their size on average (10 too high).", "our_tests_of_these_stacks": "In 12 stacks, longer leads with refined k-points moved the resistance by under 4%, but by 9% through graphene. In eight, denser k-points moved the work by under 1%. Relaxing 4 Å more of each lead moved the work by up to 3%, and the resistance by up to 4% in six joins and by 5, 9 and 21% through three crystalline films. In 12 joins drawn at random, a search of twice the effort from another seed found a form over 0.01 J/m² lower once, by 0.02 J/m². Another orientation can change both values far more. ", "limits": "A real join is often rough, mixed or contaminated. A small repeat has no widely spaced misfit dislocations, and fixes the crystals' orientation and strain. Rock-salt TaN is an exception to that test of the relaxed depth. Against most of our conductors the main method rebuilds this face of TaN, which can raise the resistance severalfold or more, while PBEsol often prefers it whole. A real interface needn't reach its lowest form, so the values are only a rough guide to one."}, "layers_in_r²SCAN": {"lower TaN": {"crystal": "rock salt", "surface_cells": 5, "principal_strains_in_the_plane_percent": [0.7, -0.4], "strain_along_the_normal_percent": -0.2}, "upper Mo": {"crystal": "bcc", "surface_cells": 6, "principal_strains_in_the_plane_percent": [0.4, -0.7], "strain_along_the_normal_percent": 0.2, "least_angle_between_its_closest_rows_of_metal_atoms_and_those_of_the_crystal_below_deg": 19}, "atoms_added_to_the_lower_and_the_upper_lead's_perfect_face": [0, 0]}, "resistance": {"by_method": {"r²SCAN": {"conductance_per_fOhm_m2": 0.3232, "perfect_crystal's_ballistic_conductance_per_fOhm_m2": {"lower TaN": 1.68, "upper Mo": 1.16}, "percent_of_channels_reflected": {"lower TaN": 80.8, "upper Mo": 72.2}, "percent_that_must_reflect_for_want_of_a_channel_at_the_same_wavevector_of_this_cell": {"lower TaN": 31.0, "upper Mo": 1.0}, "change_in_the_resistance_on_every_other_k_point_percent": 1.3}, "PBEsol": {"conductance_per_fOhm_m2": 0.353, "perfect_crystal's_ballistic_conductance_per_fOhm_m2": {"lower TaN": 1.68, "upper Mo": 1.21}, "percent_of_channels_reflected": {"lower TaN": 79.0, "upper Mo": 70.8}, "percent_that_must_reflect_for_want_of_a_channel_at_the_same_wavevector_of_this_cell": {"lower TaN": 28.0, "upper Mo": 0.0}, "change_in_the_resistance_on_every_other_k_point_percent": 1.1}, "LAK": {"conductance_per_fOhm_m2": 0.3066, "perfect_crystal's_ballistic_conductance_per_fOhm_m2": {"lower TaN": 1.68, "upper Mo": 1.12}, "percent_of_channels_reflected": {"lower TaN": 81.7, "upper Mo": 72.5}, "percent_that_must_reflect_for_want_of_a_channel_at_the_same_wavevector_of_this_cell": {"lower TaN": 34.0, "upper Mo": 0.0}, "change_in_the_resistance_on_every_other_k_point_percent": 1.8}, "PBEsol+SOC": {"conductance_per_fOhm_m2": 0.3452, "perfect_crystal's_ballistic_conductance_per_fOhm_m2": {"lower TaN": 1.58, "upper Mo": 1.19}, "percent_of_channels_reflected": {"lower TaN": 78.1, "upper Mo": 71.1}, "percent_that_must_reflect_for_want_of_a_channel_at_the_same_wavevector_of_this_cell": {"lower TaN": 25.0, "upper Mo": 2.0}, "change_in_the_resistance_on_every_other_k_point_percent": 1.3}}, "range_across_methods_as_percent_of_their_mean": 17.1, "what_it_adds_to_a_via_of_10_by_10_nm_in_r²SCAN_ohm": 23.7, "specific_resistance_if_the_join_scattered_every_electron_at_random_from_r²SCAN's_leads_fOhm_m2": 0.726, "from_a_separate_search_with_only_the_TaN's_outer_two_planes_free": {"form": "It's that search's lowest form with whole leads, whereas the given form is rebuilt, so the two differ in more than their depth.", "atoms_added_to_the_lower_and_the_upper_lead's_perfect_face": [0, 0], "doubts": ["Some of these results are doubtful; see the notes after them."], "notes_on_the_results": {"doubts": ["In r²SCAN, PBEsol, LAK and PBEsol+SOC: a crystal's potential in the slab strays from its bulk's by over 0.15 eV somewhere, so the slab may be too short."]}}}, "adhesion": {"lower TaN | upper Mo": {"work_of_adhesion_J_m2": {"r²SCAN": 2.54, "PBEsol": 3.12, "RPBE": 1.86}, "work_functions_of_the_parted_faces_in_r²SCAN_eV": {"lower half": 5.34, "upper half": 4.54}}}, "other_low_forms": [{"r²SCAN_energy_over_the_given_form_J_m2": 0.011, "PBEsol_single_point_energy_over_the_given_form_J_m2": 0.047, "RPBE_single_point_energy_over_the_given_form_J_m2": 0.006, "notes": ["It's the lowest relaxed form whose crystals are whole, and rebuilt ones that aren't listed may lie under it."]}], "with_copper_for_comparison": {"N-terminated rock-salt TaN(111) | Cu(111)": {"work_of_adhesion_J_m2": {"r²SCAN": 1.37, "PBEsol": 1.19, "RPBE": 0.79}, "notes": ["It's that search's lowest form with whole leads, whereas the given form is rebuilt, so the two differ in more than their depth.", "Its TaN's face is rebuilt, and its lowest whole form has 2.51 fΩ m² in r²SCAN.", "In r²SCAN a form that is only 0.008 J/m² higher has 1.32 times this resistance, so the value hangs on which of them forms."]}, "Cu(111) | Mo(110)": {"work_of_adhesion_J_m2": {"r²SCAN": 3.58, "PBEsol": 3.82, "RPBE": 2.85}}}, "bonds_and_charges_in_r²SCAN": {"lower TaN | upper Mo": {"spacing_of_the_two_first_layers_A": 1.74, "their_ranges_of_heights_A": [0.32, 0.18], "pairs_of_the_two_materials": {"N-Mo": {"shortest_A": 1.98, "within_2.59_A": {"per_nm2": 23.8, "mean_A": 2.2}}, "Ta-Mo": {"shortest_A": 2.98, "within_3.48_A": {"per_nm2": 14.3, "mean_A": 3.15}}}, "atoms_at_the_interface": {"lower TaN": {"N": {"atoms": 5, "mean_bader_charge_e": -1.6}}, "upper Mo": {"Mo": {"atoms": 6, "mean_bader_charge_e": 0.44}}}}, "the leads' deeper relaxed planes": {"lower TaN": {"Ta": {"atoms": 10, "mean_bader_charge_e": 1.88}, "N": {"atoms": 10, "mean_bader_charge_e": -1.85}}, "upper Mo": {"Mo": {"atoms": 12, "mean_bader_charge_e": 0.03}}}, "net_bader_charge_e_per_nm2": {"lower TaN": -6.7, "upper Mo": 6.7}}, "notes": ["In r²SCAN a form that is only 0.011 J/m² higher has 0.75 times this resistance, so the value hangs on which of them forms.", "At the TaN's face with the upper Mo, the outer N atoms have slipped sideways, to lie nearly over the next N plane's, as in WC-type TaN.", "Its work is counted to the lower of two forms of the bare TaN, rebuilt or as cut, and so needn't be that of a quick cleavage. No cut within the TaN was tried, and one may be weaker."], "structure": {"about": "The relaxed slab. Its first 15 atoms and its next 12 are perfect crystal, which the lower and the upper lead continue.", "cell_A": [[5.421, 0.0, 0.0], [-2.7105, 7.745, 0.0], [0.0, 0.0, 33.0]], "atoms_A": [["Ta", 2.751, 4.647, 9.033], ["Ta", 0.04, 0.0, 9.033], ["Ta", 0.04, 3.098, 9.033], ["Ta", 0.04, 6.196, 9.033], ["Ta", 2.751, 1.549, 9.033], ["N", -1.76, 6.196, 7.766], ["N", 0.95, 1.549, 7.766], ["N", 0.95, 4.647, 7.766], ["N", 3.661, 0.0, 7.766], ["N", 3.661, 3.098, 7.766], ["Ta", 1.861, 6.196, 6.5], ["Ta", 4.571, 1.549, 6.5], ["Ta", -0.85, 4.647, 6.5], ["Ta", 1.861, 0.0, 6.5], ["Ta", 1.861, 3.098, 6.5], ["Mo", 3.308, 3.564, 23.867], ["Mo", 0.598, 3.564, 23.867], ["Mo", 2.405, 0.983, 23.867], ["Mo", -0.306, 0.983, 23.867], ["Mo", -1.209, 6.146, 23.867], ["Mo", 1.501, 6.146, 23.867], ["Mo", 2.405, 4.855, 26.099], ["Mo", -0.306, 4.855, 26.099], ["Mo", 1.501, 2.273, 26.099], ["Mo", 4.212, 2.273, 26.099], ["Mo", -2.113, 7.437, 26.099], ["Mo", 0.598, 7.437, 26.099], ["N", 0.094, 3.148, 15.606], ["N", 0.178, 6.147, 15.411], ["N", 2.885, 1.525, 15.555], ["N", 2.865, 4.694, 15.29], ["N", -2.578, 7.68, 15.349], ["Ta", 4.669, 1.538, 14.291], ["Ta", -0.758, 4.642, 14.191], ["Ta", -0.74, 7.731, 14.241], ["Ta", 1.964, 3.086, 14.271], ["Ta", 1.953, 6.186, 14.154], ["N", 0.195, 3.029, 12.997], ["N", 0.097, 6.2, 12.765], ["N", 2.813, 1.547, 12.847], ["N", 2.811, 4.642, 12.745], ["N", 0.211, 0.057, 12.904], ["Ta", 3.883, 3.089, 11.615], ["Ta", -1.832, 6.327, 11.42], ["Ta", 0.883, 1.581, 11.479], ["Ta", 0.855, 4.49, 11.474], ["Ta", 3.89, 0.003, 11.566], ["N", -0.941, 4.686, 10.273], ["N", 2.006, 0.057, 10.345], ["N", 2.019, 3.074, 10.34], ["N", 1.752, 6.108, 10.285], ["N", 4.499, 1.564, 10.198], ["Mo", -2.161, 7.467, 17.273], ["Mo", 0.422, 7.46, 17.093], ["Mo", 2.506, 4.828, 17.259], ["Mo", -0.253, 4.821, 17.122], ["Mo", 1.535, 2.294, 17.161], ["Mo", 4.231, 2.252, 17.212], ["Mo", -0.327, 0.996, 19.38], ["Mo", 2.399, 0.984, 19.423], ["Mo", 1.486, 6.151, 19.391], ["Mo", -1.193, 6.148, 19.431], ["Mo", 0.599, 3.568, 19.41], ["Mo", 3.326, 3.557, 19.391], ["Mo", 4.214, 2.274, 21.644], ["Mo", 1.499, 2.273, 21.624], ["Mo", 0.602, 7.442, 21.629], ["Mo", -2.116, 7.425, 21.642], ["Mo", -0.306, 4.853, 21.625], ["Mo", 2.402, 4.863, 21.643]]}, "run_times": ["r²SCAN relaxation of a bulk crystal, in our DFT code, 2 runs (1 to 2 atoms): 5 to 6 s each on 8 vCPUs (AMD EPYC).", "r²SCAN relaxation of the bulk crystals on their common plane lattice, in our DFT code (2 atoms): 56 s on 16 vCPUs (Intel Xeon 6975P-C).", "search for the stack's forms with the learned potentials PET-MAD-XS and PET-MAD, 4 runs (70 atoms): 338 to 593 s each on 16 vCPUs (AMD EPYC).", "r²SCAN relaxation of the stack, in our DFT code, 8 runs (70 atoms): 467 to 1,725 s each on 16 vCPUs (AMD EPYC, Intel Xeon, Intel Xeon 6975P-C).", "r²SCAN relaxation of the stack, in our DFT code, which ended unfinished (70 atoms): 2,446 s on 16 vCPUs (AMD EPYC).", "r²SCAN relaxation of the stack, in our DFT code, 5 runs (70 atoms): 25 to 69 s each on one H100.", "r²SCAN single point, in our DFT code, 6 runs (30 to 70 atoms): 371 to 4,342 s each on 16 vCPUs (AMD EPYC, Intel Xeon).", "r²SCAN relaxation of one of the parted halves, in our DFT code, 2 runs (40 atoms): 14 to 19 s each on one H100.", "PBEsol relaxation of a bulk crystal, in our DFT code (2 atoms): 8 s on 16 vCPUs (Intel Xeon 6975P-C).", "PBEsol relaxation of a bulk crystal, in our DFT code (1 atoms): 5 s on 8 vCPUs (AMD EPYC).", "PBEsol single point, in our DFT code, 4 runs (30 to 70 atoms): 214 to 705 s each on 16 vCPUs (AMD EPYC, Intel Xeon).", "RPBE relaxation of a bulk crystal, in our DFT code (2 atoms): 8 s on 16 vCPUs (Intel Xeon 6975P-C).", "RPBE relaxation of a bulk crystal, in our DFT code (1 atoms): 5 s on 8 vCPUs (AMD EPYC).", "RPBE single point, in our DFT code, 4 runs (30 to 70 atoms): 181 to 1,455 s each on 16 vCPUs (AMD EPYC, AMD EPYC 9755).", "r²SCAN relaxation of one of the parted halves, in our DFT code (30 atoms): 111 s on 16 vCPUs (AMD EPYC).", "r²SCAN transmission in our DFT code, 4 runs (130 to 145 atoms): 66 to 81 s each on one H100.", "PBEsol transmission in our DFT code, 2 runs (130 to 145 atoms): 61 to 67 s each on one H100.", "LAK transmission in our DFT code, 2 runs (130 to 145 atoms): 75 to 81 s each on one H100.", "PBEsol+SOC transmission in our DFT code, 2 runs (130 to 145 atoms): 274 to 309 s each on one H100."]}